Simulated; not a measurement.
{"series": "on hydroxylated monoclinic ZrO₂(001), with 7.5 bridging OH per nm²: first HfL₄ binds at O–H and loses L as HL; and in this step the grafted group loses L as HL to another O–H", "what_changes": "the ligand L", "about": "These values are gathered from the members' own records, and the series may have further members that aren't given here. A pair of members is compared in the methods that have both. The methods disagree on it if two put it in opposite orders, each by more than any stated margin, and it's otherwise too close to tell if one is within that margin. Signs are counted likewise. A percentage is null where the mean size is within the margin. Agreement between methods doesn't show that they're right.", "quantities": [{"quantity": "the barrier from the lowest earlier minimum on the surface to the saddle, in eV", "methods_and_checks": ["Plane-wave PAW DFT on slabs in the DFT code, with no zero-point terms. A learned potential proposed the structures, r²SCAN+rVV10 converged them, and any other method is a single point on those. This sort of step missed our check against measurements. Against 4 measured apparent activation energies, of silanes with silica's OH and of water with Al–CH₃, with zero-point terms added, r²SCAN+rVV10 was off by 0.27 eV on average (31% of their mean size), and too low in 2. On the same structures the error was 0.26 eV (30%) in HSE06-D3(BJ), 0.28 eV (33%) in rev-vdW-DF2, 0.48 eV (56%) in RPBE. Of 5 differences over 0.3 eV between those cases, r²SCAN+rVV10 had the right sign in 3, and was off by 0.45 eV (55%) on average. One reference was measured in supercritical CO₂, and one is our slope through two measured rates. No barrier of a metal precursor, or on a nitride, was checked. As a rough test of energies, one molecule's ligand exchanges in r²SCAN+rVV10 released this share of a whole cycle's measured heat, which includes the film's condensation: 72% for Al₂O₃. RPBE has no dispersion term, so can put a state that dispersion binds, as it does a large adsorbed molecule, far too high. The methods' agreement is therefore also counted without it."], "members": [{"member": "Cl", "note": "Its own record lists a doubt. Its largest rise ends at a product far above its lowest. Its saddle is very loose, or another motion's.", "r²SCAN+rVV10": 1.99, "HSE06-D3(BJ)": 1.99, "rev-vdW-DF2": 1.81, "RPBE": 1.61, "ωB97M-V": 2.1}, {"member": "NEtMe", "r²SCAN+rVV10": 0.42, "HSE06-D3(BJ)": 0.39, "rev-vdW-DF2": 0.37, "RPBE": 0.25, "ωB97M-V": 0.54}, {"member": "NMe₂", "note": "No saddle was found, and the barrier is unknown."}], "agreement": {"margin": 0.03, "all methods but RPBE": {"on_each_member's_sign": {"agree": 2, "disagree": 0}, "on_each_pair's_order": {"agree": 1, "disagree": 0}}, "all methods": {"on_each_member's_sign": {"agree": 2, "disagree": 0}, "on_each_pair's_order": {"agree": 1, "disagree": 0}}, "HSE06-D3(BJ) against r²SCAN+rVV10": {"on_each_member's_sign": {"agree": 2, "disagree": 0}, "on_each_pair's_order": {"agree": 1, "disagree": 0}, "mean_difference": -0.015, "mean_absolute_difference_as_percent_of_the_mean_size": 1.2, "mean_absolute_difference_in_changes_between_members_as_percent_of_their_mean_size": 1.9}, "rev-vdW-DF2 against r²SCAN+rVV10": {"on_each_member's_sign": {"agree": 2, "disagree": 0}, "on_each_pair's_order": {"agree": 1, "disagree": 0}, "mean_difference": -0.115, "mean_absolute_difference_as_percent_of_the_mean_size": 9.5, "mean_absolute_difference_in_changes_between_members_as_percent_of_their_mean_size": 8.3}, "ωB97M-V against r²SCAN+rVV10": {"on_each_member's_sign": {"agree": 2, "disagree": 0}, "on_each_pair's_order": {"agree": 1, "disagree": 0}, "mean_difference": 0.115, "mean_absolute_difference_as_percent_of_the_mean_size": 9.5, "mean_absolute_difference_in_changes_between_members_as_percent_of_their_mean_size": 0.6}, "RPBE against r²SCAN+rVV10": {"on_each_member's_sign": {"agree": 2, "disagree": 0}, "on_each_pair's_order": {"agree": 1, "disagree": 0}, "mean_difference": -0.275, "mean_absolute_difference_as_percent_of_the_mean_size": 22.8, "mean_absolute_difference_in_changes_between_members_as_percent_of_their_mean_size": 13.4}}}, {"quantity": "the largest rise on the whole way from the reactants to the products, any desorption included, in eV", "methods_and_checks": ["Plane-wave PAW DFT on slabs in the DFT code, with no zero-point terms. A learned potential proposed the structures, r²SCAN+rVV10 converged them, and any other method is a single point on those. This sort of step missed our check against measurements. Against 4 measured apparent activation energies, of silanes with silica's OH and of water with Al–CH₃, with zero-point terms added, r²SCAN+rVV10 was off by 0.27 eV on average (31% of their mean size), and too low in 2. On the same structures the error was 0.26 eV (30%) in HSE06-D3(BJ), 0.28 eV (33%) in rev-vdW-DF2, 0.48 eV (56%) in RPBE. Of 5 differences over 0.3 eV between those cases, r²SCAN+rVV10 had the right sign in 3, and was off by 0.45 eV (55%) on average. One reference was measured in supercritical CO₂, and one is our slope through two measured rates. No barrier of a metal precursor, or on a nitride, was checked. As a rough test of energies, one molecule's ligand exchanges in r²SCAN+rVV10 released this share of a whole cycle's measured heat, which includes the film's condensation: 72% for Al₂O₃. RPBE has no dispersion term, so can put a state that dispersion binds, as it does a large adsorbed molecule, far too high. The methods' agreement is therefore also counted without it."], "members": [{"member": "Cl", "note": "Its own record lists a doubt. Its largest rise ends at a product far above its lowest.", "r²SCAN+rVV10": 2.34, "HSE06-D3(BJ)": 2.34, "rev-vdW-DF2": 2.1, "RPBE": 1.61, "ωB97M-V": 2.47}, {"member": "NEtMe", "r²SCAN+rVV10": 1.35, "HSE06-D3(BJ)": 1.32, "rev-vdW-DF2": 1.17, "RPBE": 0.25, "ωB97M-V": 1.5}, {"member": "NMe₂", "note": "No saddle was found, and the barrier is unknown."}], "agreement": {"margin": 0.03, "all methods but RPBE": {"on_each_member's_sign": {"agree": 2, "disagree": 0}, "on_each_pair's_order": {"agree": 1, "disagree": 0}}, "all methods": {"on_each_member's_sign": {"agree": 2, "disagree": 0}, "on_each_pair's_order": {"agree": 1, "disagree": 0}}, "HSE06-D3(BJ) against r²SCAN+rVV10": {"on_each_member's_sign": {"agree": 2, "disagree": 0}, "on_each_pair's_order": {"agree": 1, "disagree": 0}, "mean_difference": -0.015, "mean_absolute_difference_as_percent_of_the_mean_size": 0.8, "mean_absolute_difference_in_changes_between_members_as_percent_of_their_mean_size": 3.0}, "rev-vdW-DF2 against r²SCAN+rVV10": {"on_each_member's_sign": {"agree": 2, "disagree": 0}, "on_each_pair's_order": {"agree": 1, "disagree": 0}, "mean_difference": -0.21, "mean_absolute_difference_as_percent_of_the_mean_size": 11.4, "mean_absolute_difference_in_changes_between_members_as_percent_of_their_mean_size": 6.1}, "ωB97M-V against r²SCAN+rVV10": {"on_each_member's_sign": {"agree": 2, "disagree": 0}, "on_each_pair's_order": {"agree": 1, "disagree": 0}, "mean_difference": 0.14, "mean_absolute_difference_as_percent_of_the_mean_size": 7.6, "mean_absolute_difference_in_changes_between_members_as_percent_of_their_mean_size": 2.0}, "RPBE against r²SCAN+rVV10": {"on_each_member's_sign": {"agree": 2, "disagree": 0}, "on_each_pair's_order": {"agree": 1, "disagree": 0}, "mean_difference": -0.915, "mean_absolute_difference_as_percent_of_the_mean_size": 49.6, "mean_absolute_difference_in_changes_between_members_as_percent_of_their_mean_size": 37.4}}}, {"quantity": "the reaction energy, in eV", "methods_and_checks": ["Plane-wave PAW DFT on slabs in the DFT code, with no zero-point terms. A learned potential proposed the structures, r²SCAN+rVV10 converged them, and any other method is a single point on those. This sort of step missed our check against measurements. Against 4 measured apparent activation energies, of silanes with silica's OH and of water with Al–CH₃, with zero-point terms added, r²SCAN+rVV10 was off by 0.27 eV on average (31% of their mean size), and too low in 2. On the same structures the error was 0.26 eV (30%) in HSE06-D3(BJ), 0.28 eV (33%) in rev-vdW-DF2, 0.48 eV (56%) in RPBE. Of 5 differences over 0.3 eV between those cases, r²SCAN+rVV10 had the right sign in 3, and was off by 0.45 eV (55%) on average. One reference was measured in supercritical CO₂, and one is our slope through two measured rates. No barrier of a metal precursor, or on a nitride, was checked. As a rough test of energies, one molecule's ligand exchanges in r²SCAN+rVV10 released this share of a whole cycle's measured heat, which includes the film's condensation: 72% for Al₂O₃. RPBE has no dispersion term, so can put a state that dispersion binds, as it does a large adsorbed molecule, far too high. The methods' agreement is therefore also counted without it."], "members": [{"member": "Cl", "note": "Its own record lists a doubt. Its largest rise ends at a product far above its lowest.", "r²SCAN+rVV10": 1.57, "HSE06-D3(BJ)": 1.56, "rev-vdW-DF2": 1.38, "RPBE": 0.93, "ωB97M-V": 1.67}, {"member": "NEtMe", "r²SCAN+rVV10": 0.38, "HSE06-D3(BJ)": 0.31, "rev-vdW-DF2": 0.22, "RPBE": -1.15, "ωB97M-V": 0.56}, {"member": "NMe₂", "note": "Its own record lists a doubt.", "r²SCAN+rVV10": 0.58, "HSE06-D3(BJ)": 0.5, "rev-vdW-DF2": 0.43, "RPBE": -0.66, "ωB97M-V": 0.67}], "agreement": {"margin": 0.03, "all methods but RPBE": {"on_each_member's_sign": {"agree": 3, "disagree": 0}, "on_each_pair's_order": {"agree": 3, "disagree": 0}}, "all methods": {"on_each_member's_sign": {"agree": 1, "disagree": 2}, "on_each_pair's_order": {"agree": 3, "disagree": 0}}, "HSE06-D3(BJ) against r²SCAN+rVV10": {"on_each_member's_sign": {"agree": 3, "disagree": 0}, "on_each_pair's_order": {"agree": 3, "disagree": 0}, "mean_difference": -0.0533, "mean_absolute_difference_as_percent_of_the_mean_size": 6.3, "mean_absolute_difference_in_changes_between_members_as_percent_of_their_mean_size": 5.9}, "rev-vdW-DF2 against r²SCAN+rVV10": {"on_each_member's_sign": {"agree": 3, "disagree": 0}, "on_each_pair's_order": {"agree": 3, "disagree": 0}, "mean_difference": -0.167, "mean_absolute_difference_as_percent_of_the_mean_size": 19.8, "mean_absolute_difference_in_changes_between_members_as_percent_of_their_mean_size": 3.4}, "ωB97M-V against r²SCAN+rVV10": {"on_each_member's_sign": {"agree": 3, "disagree": 0}, "on_each_pair's_order": {"agree": 3, "disagree": 0}, "mean_difference": 0.123, "mean_absolute_difference_as_percent_of_the_mean_size": 14.6, "mean_absolute_difference_in_changes_between_members_as_percent_of_their_mean_size": 7.6}, "RPBE against r²SCAN+rVV10": {"on_each_member's_sign": {"agree": 1, "disagree": 2}, "on_each_pair's_order": {"agree": 3, "disagree": 0}, "mean_difference": -1.14, "mean_absolute_difference_as_percent_of_the_mean_size": 134.8, "mean_absolute_difference_in_changes_between_members_as_percent_of_their_mean_size": 74.8}}}]}